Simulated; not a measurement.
{"formula": "Co4NiAl5", "space_group": "P4/mmm", "property": "a calculation that gave no result", "of": {"calculation": "a search for hops in a learned potential", "settings": {"ion": "Al", "by": "vacancy"}}, "method": {"name": "a search for hops in a learned potential, for the crystal as relaxed in r²SCAN", "program": "UPET 0.3.1, and the DFT code"}, "notes": ["The remaining notes are on the crystal's structure and ground state.", "r²SCAN puts the magnetic metals Cr, Fe and Co too low in energy beside many of their compounds, so one that has been made can seem unstable, most of all where that element is among its competing phases.", "r²SCAN can give a metal moments that are too large, or that the real one lacks, and can choose the wrong order."], "caution": "The crystal's structure or ground state is in some doubt; see the notes after the results.", "structure": {"cell": {"a": 2.841, "c": 14.212}, "sites": [["Co", "2g", 0, 0, 0.1998], ["Co", "2g", 0, 0, 0.4002], ["Ni", "1a", 0, 0, 0], ["Al", "1d", 0.5, 0.5, 0.5], ["Al", "2h", 0.5, 0.5, 0.1021], ["Al", "2h", 0.5, 0.5, 0.3009]], "relaxed_in": "r²SCAN", "starting_structure": "a calculated one from the Alexandria database"}, "ground_state": {"method": "r²SCAN", "program": "dft", "energy_above_hull_meV_per_atom": 4, "magnetic_order": "antiferromagnetic"}, "notes_on_the_results": {"notes": ["No barrier is given for Al by vacancies, since the lowest path that was found between Al's own sites needs a hop of 2.84 Å, while Co's lie 2.44 Å from them, so that a cycle of jumps through those, which isn't tried, may be lower. So DFT had no sound path to calculate. The search ran in the learned potential PET-OMat, in a supercell of 80 atoms that repeats every 8.0 Å, with the crystal's lattice held. The vacancy and its saddles were then relaxed again in a cell of 320 atoms (16.1 Å), whose energies are given. The vacancy is lowest at Al2. It is 0.44 eV higher at Al3 and 0.50 eV higher at Al1. Energies are counted from the vacancy's lowest form. The vacancy's lowest hops are one from Al2 to Al2, of 2.84 Å along a, with its saddle at 1.93 eV; one from Al2 to Al2, of 2.90 Å along c, at 2.00 eV; one from Al2 to Al3, of 2.83 Å along c, at 2.32 eV; one from Al3 to Al3, of 2.84 Å along a, at 2.67 eV; one from Al3 to Al1, of 2.83 Å along c, at 2.71 eV. Of 12 candidate hops, 6 were followed to a saddle. The search dropped 6 of the 12 beforehand, for lying over about 5 eV halfway or for sliding to another resting place. As the potential relaxes them, without DFT, the hops that it followed to a saddle cross the crystal in the ab plane at 1.93 eV, which fails a check and may be far off. That figure doesn't count as a value. Every barrier, place, length and energy here, but the perfect crystal's, comes from structures that the learned potential relaxed and DFT didn't. Within one search, any second potential only recalculates the energies, with no atom moved, and its figures aren't given here.", "The remaining notes are on the crystal's structure and ground state.", "In its magnetic order, a distortion strains the crystal by up to 1.1%, which is averaged out in the structure that is given."]}, "run_times": {"this_calculation": ["The learned potential PET-OMat, relaxations and nudged elastic bands for a vacancy's hops, then single points of the smaller cell in MACE-MPA-0 (79 atoms, at least 6 paths, minima and saddles relaxed again with 319 atoms): 3.1 min on 16 vCPUs (Intel Xeon)."]}}